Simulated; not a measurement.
{"formula": "Tm3B5O12", "space_group": "Pmna", "property": "point defect", "of": {"defect": "Cl on O's site", "site": ["O", "4h", 0, 0.2417, 0.9301]}, "method": {"name": "DD-RSH-CAM supercell at one k-point, with the atoms held where r²SCAN left them after a search in PBEsol, and corrected for its size", "program": "VASP 6.6.1, with our DFT code for the band gap and the permittivities, and pydefect 0.10.1 for the correction", "known_error": "Seventeen donors' levels were 0.19 eV from measured ones on average, but the six deeper than 0.1 eV were 0.4 off and the worst 1.7."}, "notes": ["Only the nearest neighbours are listed, so longer bonds may be left out.", "In our tests on nine oxides of Zn, Cd or main-group metals, DD-RSH-CAM's gap was always wider than the measured one, by 0.7 eV on average. So this gap may be too wide, and levels may lie nearer one edge or both than is given.", "The remaining notes are on the crystal's structure and ground state.", "The measured crystal that matches it was made under high pressure, and may be only metastable at normal pressure.", "Tm is calculated as trivalent, with its 4f electrons held in the core, so their moment and levels are left out. Its PAW file is pslibrary's, regenerated with an added f projector that was set by agreement with VASP.", "The gap in r²SCAN is usually too narrow, but the 4f levels that are left out, above all Pr's and Tb's, can really lie inside a wide gap, and make the real one narrower still."], "caution": "Some of these results are doubtful; see the notes after them.", "values": {"host_band_gap_eV": 8.94, "stable_charges": [1, -1], "transition_levels": [{"charges": "+1/-1", "above_valence_band_eV": 7.21, "below_conduction_band_eV": 1.73}]}, "structure": {"cell": {"a": 12.738, "b": 4.569, "c": 12.42}, "sites": [["Tm", "4e", 0.1323, 0, 0], ["Tm", "8i", 0.1354, -0.0019, 0.3065], ["B", "4f", 0.3384, 0.5, 0], ["B", "4h", 0, 0.4567, 0.6263], ["B", "4h", 0, 0.4626, 0.8506], ["B", "8i", 0.2019, 0.4678, 0.1509], ["O", "4g", 0.25, 0.3402, 0.25], ["O", "4h", 0, 0.2417, 0.9301], ["O", "4h", 0, 0.2399, 0.3602], ["O", "4h", 0, 0.3034, 0.7386], ["O", "8i", 0.095, 0.3392, 0.1452], ["O", "8i", 0.0959, 0.3346, 0.5743], ["O", "8i", 0.2042, 0.2212, 0.8483], ["O", "8i", 0.2332, 0.3085, 0.4356]], "relaxed_in": "r²SCAN", "starting_structure": "a measured one from the Crystallography Open Database"}, "ground_state": {"method": "r²SCAN", "program": "our DFT code", "energy_above_hull_meV_per_atom": 5, "magnetic_order_without_4f_moments": "none"}, "notes_on_the_results": {"notes": ["Charges from +1 to −1 were calculated, in a supercell of 160 atoms whose images lie 9.1 Å apart. There, at one mean-value k-point, away from Γ, VASP relaxed twelve defect structures with PBEsol, and then, with r²SCAN, the best at each charge that the defect held. A relaxation stops, often at its first step in the second functional, once it is predicted to gain under 4 meV more in the first or 8 meV in the second, and that gain is counted. One that runs out of steps may have up to 50 meV left. The size correction (after Kumagai and Oba) uses a static permittivity of 9.5 to 9.9 by axis. Of three sites it is on the one that is lowest at a charge of +1, by 0.47 and 2.83 eV in PBEsol. Its other charges were started only there, and on another site its levels may differ. Of the eight sites that O has, only three were calculated.", "VASP then ran DD-RSH-CAM on four of the defect's structures and on the perfect cell, with the atoms held. Those are the states that were stable in r²SCAN or might become so, and the hybrid hasn't tested any other charge. The valence-band top is the perfect cell's highest level, moved by r²SCAN's step from its k-point to the true top, and the gap of 8.9 eV is DD-RSH-CAM's by our DFT code. The 4f electrons of Tm are held in the core, so any band edge, level or trapping that they would bring is left out. DD-RSH-CAM's share of exact exchange falls from 100% at short range to 30% at long range, which is the inverse of the crystal's electronic permittivity, and is half way between at 0.3 Å.", "As the Fermi level rises through the gap, the defect's charge goes from +1 to −1. (+1/−1) lies 7.21 eV above the valence-band top and 1.73 eV below the conduction-band bottom. It takes more than one electron at once (negative U), and there the charge 0 lies 0.64 eV higher.", "Counting from the valence-band top, the study from r²SCAN's energies, in HSE06's gap of 7.2 eV, has (+1/−1) at 5.90 eV. That puts (+1/−1) 1.27 eV below HSE06's conduction-band bottom.", "At a charge of +1, it has 1 B at 1.89 Å and 2 Tm at 2.46 Å, where O had 1 B at 1.41 Å and 2 Tm at 2.19 Å. At a charge of −1, it has 2 Tm at 2.40 Å, 6 O at 2.59 to 2.86 Å and 1 B at 2.61 Å, where O had 1 B at 1.41 Å, 2 Tm at 2.19 Å and 6 O at 2.40 to 2.81 Å, and one B atom has moved 1.2 Å away from the defect's site."]}, "run_times": {"this_property": ["Our DFT code, r²SCAN DFPT permittivity and Born charges with their ground state (80 atoms, 12 k-points): 5.1 min on 16 vCPUs (AMD EPYC).", "Our DFT code, RPA@r²SCAN dielectric matrix at one q-point with its ground state (80 atoms, 2 k-points, 3,015 empty bands, 100 eV screening cutoff): 3.5 min on 16 vCPUs (AMD EPYC).", "Our DFT code, DD-RSH-CAM single point (80 atoms, 8 k-points): 2.6 min on 32 vCPUs (AMD EPYC).", "Our DFT code, DD-RSH-CAM's screened stand-in single point with band energies (80 atoms, 8 k-points, bands at 2 k-points): 3.6 min on 32 vCPUs (AMD EPYC).", "Our DFT code, r²SCAN single point (80 atoms, 12 k-points): 53 s on 16 vCPUs (Intel Xeon).", "Our DFT code, HSE06 single point with band energies (80 atoms, 8 k-points, bands at 2 k-points): 10 min on 32 vCPUs (Intel Xeon).", "Our DFT code, r²SCAN single point with band energies (80 atoms, 32 k-points, bands at 4 k-points): 40 s on 16 vCPUs (Intel Xeon).", "Our DFT code, r²SCAN DFPT Γ-point phonons, permittivity and Born charges with their ground state (80 atoms, 12 k-points): 76 min on 16 vCPUs (Intel Xeon).", "pydefect, finite-size charge corrections, 17 runs: 3 to 7 s each on 4 vCPUs, summing to 59 s.", "Its runs, timed or not, include those on the perfect crystal, and the semilocal search for the defect's structures."]}}